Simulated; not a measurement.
{"property": "binding energies and charge levels of a defect pair", "host": "bixbyite Y₂O₃", "formula": "Y2O3", "space_group": "Ia-3", "defect": "F on a site of O next to F on a site of O", "symbol": "F_O–F_O", "method": "The defects' values and the gaps are calculated by DFT, and not measured. The main ones are the hybrid HSE06's, with PBE0's and r²SCAN's beside them where those were obtained. The program is the DFT code, a plane-wave PAW code, at 420 eV, with one mean-value k-point in each supercell. In every functional the cell is held at r²SCAN's lattice, and the host's sites and the distances between them are r²SCAN's. At each charge r²SCAN relaxed many starts in the small cell (sites, bonds made or broken, spins and random moves), and the best of those in the main cell. HSE06 then relaxed the best few at the charges that might be stable, with further starts where a carrier might settle on one atom. PBE0, whose gap is wider, relaxed HSE06's lowest states again. Charged cells have Kumagai and Oba's correction (Phys. Rev. B 89, 195205), by our own code, with the static permittivity. Band edges are the perfect crystal's in the same functional, a hybrid's from a coarse mesh plus r²SCAN's change to a fine one, and they aren't shifted to the measured gap. As a check of the size, r²SCAN's lowest structures were relaxed again in the large cell. There is no spin–orbit coupling, dispersion term or vibrational energy. Each run's spin is collinear and fixed. Open shells with no net spin were tried only on dangling bonds in a covalent crystal, or where some moments had turned over by themselves. Holes on separate anions were mostly tried only with parallel spins, so their net spin is undecided.", "known_error": "Against 60 measured levels of pairs, most of them in Si and none a deep one in an oxide, this method's HSE06 missed by 0.09 eV on average and by at most 0.42, so close levels or spins may be in the wrong order, and 14 of the 60 came out metastable or at or beyond a band's edge. Against 18 measured binding energies HSE06 missed by 0.21 eV on average and by at most 0.74, nearly always binding too strongly. Other functionals' values weren't checked against measurements. Levels in wide-gap oxides and nitrides are probably less sure, since they move with the share of exact exchange. The large cell moved about 95% of r²SCAN's levels and bindings by 0.09 eV or less, though it tends to move a layered host's further. Searching 61 defects again, with three times the random moves, found a lower state in HSE06 for 5 of them, by 0.2 to 0.5 eV, and at 7 of 183 stable charges.", "definitions": "The two parts are nearest neighbours of their kinds of site, and an interstitial lies beside its partner or on an atom beside it. A binding energy is the separate parts' energy less the pair's, so it's positive where they attract. At a fixed charge the parts share it in the cheapest way that their counted states allow, which may leave a hole (h⁺) or an electron (e⁻) to the crystal. At a given Fermi level each has its own stable charge, and electrons come and go at that level. A neutral defect is the lowest of its neutral state and its charged ones with their carriers given to the crystal, at the band's edge or self-trapped. Each charge has the lowest sites, shape and spin that were found for it, so a level may join states on unlike sites. Levels are thermodynamic. Stable charges, structures and unlabelled values are HSE06's. A level at or just beyond an edge is of a localised state, and may lie inside the real gap, above all where HSE06's is too narrow. Another functional's values are for the same charges, from its own valence band, and may lie outside its own gap. They're left out where no such state was obtained in it, or its lowest isn't counted. A state isn't counted if a carrier has over 30% of its weight spread on the far half of the atoms, so shallow, hydrogen-like levels are missing, and such a donor or acceptor shows as charged across the gap. Nor is one in which the host breaks down at an extreme charge, by joining its anions with more holes than the parts bring or by further atoms leaving their sites, though most that have a milder charge's shape do count, as do most pairs with v_O at +2. Such states weren't searched in full. A state's energy is its cell's less the perfect cell's, with its electrons exchanged at the valence band's top and no reservoir for its atoms. Its nearest atoms are in Å from its middle. An atom's moment is the spin in its share of the cell, which can be a neighbour's dangling bond's. A small v is a vacancy.", "band_gap_eV": {"HSE06": 5.66, "PBE0": 6.38, "r2SCAN": 4.68}, "binding_energies": {"at_fixed_charge": [{"reaction": "F_O(+1) + F_O(+1) → F_O–F_O(+2)", "binding_eV": {"HSE06": -0.28, "PBE0": -0.28, "r2SCAN": -0.28, "r2SCAN_in_the_large_cell": -0.26}}, {"reaction": "F_O(0) + F_O(0) → F_O–F_O(0)", "binding_eV": {"HSE06": 0.49, "PBE0": 0.51, "r2SCAN": 0.49, "r2SCAN_in_the_large_cell": 0.53}}, {"reaction": "F_O(-1) + F_O(0) → F_O–F_O(-1)", "binding_eV": {"HSE06": 0.36, "PBE0": 0.37, "r2SCAN": 0.38, "r2SCAN_in_the_large_cell": 0.38}}, {"reaction": "F_O(-1) + F_O(-1) → F_O–F_O(-2)", "binding_eV": {"HSE06": -0.14, "PBE0": -0.15, "r2SCAN": -0.07, "r2SCAN_in_the_large_cell": -0.07}}], "by_fermi_level_in_HSE06": [{"fermi_level": "the host's own trapped hole's", "reaction": "F_O(+1) + F_O(+1) → F_O–F_O(+2)", "binding_eV": {"HSE06": -0.28}}, {"fermi_level": "mid-gap", "reaction": "F_O(+1) + F_O(+1) → F_O–F_O(+2)", "binding_eV": {"HSE06": -0.28}}, {"fermi_level": "the conduction band's bottom", "reaction": "F_O(-1) + F_O(-1) → F_O–F_O(-2)", "binding_eV": {"HSE06": -0.14}}], "between_neutral_defects_in_HSE06": {"binding_eV": {"HSE06": 0.49}, "with_their_carriers_in_the_crystal": []}, "further_apart_in_r2SCAN": {"charge": 2, "about": "Some pairings beyond nearest neighbours, on the nearest pair's kinds of site, each relaxed once at its spin, with no search. A negative energy means that it's bound more strongly.", "pairings": [{"sites_apart_Å": 3.93, "energy_above_the_nearest_pair_eV": {"r2SCAN": 0.01}}, {"sites_apart_Å": 4.24, "energy_above_the_nearest_pair_eV": {"r2SCAN": 0.14}}, {"sites_apart_Å": 4.55, "energy_above_the_nearest_pair_eV": {"r2SCAN": 0.14}}, {"sites_apart_Å": 4.57, "energy_above_the_nearest_pair_eV": {"r2SCAN": 0.2}}, {"sites_apart_Å": 4.67, "energy_above_the_nearest_pair_eV": {"r2SCAN": -0.06}}, {"sites_apart_Å": 4.87, "energy_above_the_nearest_pair_eV": {"r2SCAN": -0.1}}, {"sites_apart_Å": 4.87, "energy_above_the_nearest_pair_eV": {"r2SCAN": -0.09}}]}}, "stable_charges_in_HSE06": [2, 0, -1, -2], "charge_transition_levels": [{"transition": "(+2/0)", "above_valence_band_eV": {"HSE06": 4.7, "PBE0": 5.08, "r2SCAN": 3.92, "r2SCAN_in_the_large_cell": 3.91}, "below_conduction_band_in_HSE06_eV": 0.96}, {"transition": "(0/-1)", "above_valence_band_eV": {"HSE06": 5.21, "PBE0": 5.6, "r2SCAN": 4.45, "r2SCAN_in_the_large_cell": 4.46}, "below_conduction_band_in_HSE06_eV": 0.44}, {"transition": "(-1/-2)", "above_valence_band_eV": {"HSE06": 5.59, "PBE0": 5.98, "r2SCAN": 4.78, "r2SCAN_in_the_large_cell": 4.77}, "below_conduction_band_in_HSE06_eV": 0.07}], "levels_of_metastable_charges_between": [{"transition": "(+2/+1)", "above_valence_band_eV": {"HSE06": 4.77, "r2SCAN": 3.96}, "below_conduction_band_in_HSE06_eV": 0.89}, {"transition": "(+1/0)", "above_valence_band_eV": {"HSE06": 4.62, "r2SCAN": 3.87}, "below_conduction_band_in_HSE06_eV": 1.04}], "parts_alone": {"F_O": {"stable_charges_in_HSE06": [1, -1], "charge_transition_levels": [{"transition": "(+1/-1)", "above_valence_band_eV": {"HSE06": 5.08, "PBE0": 5.47, "r2SCAN": 4.32, "r2SCAN_in_the_large_cell": 4.31}, "below_conduction_band_in_HSE06_eV": 0.57}], "levels_of_metastable_charges_between": [{"transition": "(+1/0)", "above_valence_band_eV": {"HSE06": 5.08, "PBE0": 5.47, "r2SCAN": 4.3, "r2SCAN_in_the_large_cell": 4.31}, "below_conduction_band_in_HSE06_eV": 0.58}, {"transition": "(0/-1)", "above_valence_band_eV": {"HSE06": 5.09, "PBE0": 5.46, "r2SCAN": 4.33, "r2SCAN_in_the_large_cell": 4.31}, "below_conduction_band_in_HSE06_eV": 0.57}]}}, "states": [{"method": "HSE06", "charge": 2, "stable_for_fermi_levels_eV": [0.0, 4.7], "net_spin_μB": 0, "structure": "One F lies on a 4-fold site of O, with 4 Y at 2.36 to 2.48 Å and 5 O at 2.87 to 3.02 Å. One F lies on a 4-fold site of O, with 4 Y at 2.33 to 2.48 Å and 5 O at 2.85 to 3.01 Å. Those two atoms are 3.71 Å apart.", "energy_eV": {"HSE06": -488.938}, "of_which_Kumagai_Oba_correction_eV": 0.473, "nearest_atoms": ["F -1.39 1.21 -0.18", "F 1.39 -1.21 0.18", "Y 0.29 0.50 1.32", "Y -2.46 0.02 -1.91", "Y 0.58 -2.66 -1.57", "Y 3.01 -2.66 1.21", "Y -2.44 2.84 1.26", "Y 2.97 0.13 -1.18", "Y -0.03 2.79 -1.53", "O 1.47 1.59 -0.29", "O 1.87 -4.01 -0.22", "O -0.99 1.70 2.62", "O -0.90 1.34 -3.00", "O 1.85 -1.10 -2.68", "O -0.89 4.06 0.13", "O 4.24 -1.51 -0.32", "O -0.85 -1.17 2.19", "O -3.40 -1.04 -0.21"], "next_state_found": {"method": "HSE06", "higher_by_eV": {"HSE06": 0.09}, "net_spin_μB": 0, "structure": "One F lies on a 4-fold site of O, with 4 Y at 2.38 to 2.45 Å, 1 F at 2.83 Å and 4 O at 2.86 to 3.06 Å. One F lies on a 4-fold site of O, with 4 Y at 2.37 to 2.53 Å, 1 F at 2.83 Å and 4 O at 2.89 to 3.02 Å. Those two atoms are 2.83 Å apart."}}, {"method": "HSE06", "charge": 1, "stable_for_fermi_levels_eV": null, "net_spin_μB": 1, "structure": "One F lies on a 4-fold site of O, with 4 Y at 2.29 to 2.42 Å and 3 O at 2.79 to 2.89 Å. One F lies on a 4-fold site of O, with 4 Y at 2.28 to 2.49 Å and 3 O at 2.79 to 2.88 Å. Those two atoms are 4.03 Å apart. Its largest moments, in μB, are 0.15 on Y, 0.14 on Y, 0.13 on Y and 0.10 on F.", "energy_eV": {"HSE06": -484.167}, "of_which_Kumagai_Oba_correction_eV": 0.127}, {"method": "HSE06", "charge": 0, "stable_for_fermi_levels_eV": [4.7, 5.21], "net_spin_μB": 0, "structure": "One F lies between the sites, with 4 Y at 2.32 to 2.46 Å, 1 F at 2.49 Å and 4 O at 2.58 to 2.71 Å. One F lies on a 4-fold site of O, with 4 Y at 2.28 to 2.58 Å, 1 F at 2.49 Å and 3 O at 2.77 to 2.88 Å. A 4-fold site of O is empty, 2.40 Å from the F and 3.65 Å from the F. Those two atoms are 2.49 Å apart.", "energy_eV": {"HSE06": -479.544}, "of_which_Kumagai_Oba_correction_eV": 0, "nearest_atoms": ["F -0.75 -0.77 0.16", "F 1.68 -0.85 -0.37", "Y 0.60 0.60 1.46", "Y -2.24 0.46 -1.21", "Y 3.10 0.67 -1.32", "Y -2.35 3.27 1.09", "Y 0.22 -2.45 -1.27", "Y 3.06 -2.12 1.07", "Y 0.35 2.92 -1.29", "Y -2.24 -2.01 1.68", "O -0.90 -0.44 2.71", "O -0.79 -0.84 -2.45", "O -1.33 -3.37 0.11", "O -3.45 -0.94 0.11", "O 4.36 -0.47 0.22", "O 1.59 -3.61 0.23", "O -3.74 1.94 -0.23", "O 1.90 1.98 0.11", "O -1.24 2.04 -2.60", "O -0.83 4.51 -0.24", "O 1.93 -0.91 2.59"], "next_state_found": {"method": "HSE06", "higher_by_eV": {"HSE06": 0.02}, "net_spin_μB": 0, "structure": "One F lies between the sites, with 4 Y at 2.30 to 2.54 Å, 1 F at 2.49 Å and 4 O at 2.59 to 2.75 Å. One F lies on a 4-fold site of O, with 4 Y at 2.27 to 2.59 Å, 1 F at 2.49 Å and 3 O at 2.78 to 2.91 Å. A 4-fold site of O is empty, 2.28 Å from the F and 3.95 Å from the F. Those two atoms are 2.49 Å apart."}}, {"method": "HSE06", "charge": -1, "stable_for_fermi_levels_eV": [5.21, 5.59], "net_spin_μB": 1, "structure": "One F lies between the sites, with 4 Y at 2.33 to 2.42 Å, 1 F at 2.49 Å and 5 O at 2.58 to 2.71 Å. One F lies on a 4-fold site of O, with 4 Y at 2.34 to 2.49 Å, 1 F at 2.49 Å and 4 O at 2.75 to 2.92 Å. A 4-fold site of O is empty, 4.52 Å from the F and 3.45 Å from the F. Those two atoms are 2.49 Å apart. Its largest moments, in μB, are 0.21 on Y.", "energy_eV": {"HSE06": -474.33}, "of_which_Kumagai_Oba_correction_eV": 0.076, "nearest_atoms": ["F -0.86 1.14 -1.60", "F -0.79 0.65 0.85", "Y 0.59 -3.00 -0.88", "Y -2.42 -0.29 -0.64", "Y 0.61 2.38 -0.27", "Y 0.77 -0.19 2.38", "Y -2.11 2.05 2.19", "Y 3.33 -2.69 2.18", "Y 2.96 -0.28 -0.55", "Y -1.99 2.65 -3.11", "Y 0.51 -0.21 -3.06", "O -0.37 3.67 -1.79", "O -3.37 1.08 -2.21", "O -0.81 -1.48 -1.66", "O 1.78 1.24 -1.80", "O -0.90 1.10 -4.30", "O -0.55 1.24 3.53", "O 2.04 1.05 1.00", "O -3.60 1.19 0.72", "O 2.06 -1.66 -2.08", "O -0.89 3.56 1.05", "O 4.53 -1.36 0.65", "O 2.03 -1.46 3.63", "O -0.47 -4.14 0.72"], "next_state_found": {"method": "HSE06", "higher_by_eV": {"HSE06": 0.07}, "net_spin_μB": 1, "structure": "One F lies between the sites, with 4 Y at 2.33 to 2.41 Å, 1 F at 2.50 Å and 5 O at 2.58 to 2.69 Å. One F lies on a 4-fold site of O, with 4 Y at 2.27 to 2.52 Å, 1 F at 2.50 Å and 2 O at 2.78 to 2.87 Å. A 4-fold site of O is empty, 3.68 Å from the F and 2.93 Å from the F. Those two atoms are 2.50 Å apart. Its largest moments, in μB, are 0.20 on Y and 0.16 on Y."}}, {"method": "HSE06", "charge": -2, "stable_for_fermi_levels_eV": [5.59, 5.66], "net_spin_μB": 2, "structure": "One F lies between the sites, with 4 Y at 2.32 to 2.42 Å, 1 F at 2.49 Å and 5 O at 2.58 to 2.71 Å. One F lies on a 4-fold site of O, with 4 Y at 2.33 to 2.47 Å, 1 F at 2.49 Å and 4 O at 2.75 to 2.89 Å. A 4-fold site of O is empty, 4.52 Å from the F and 3.49 Å from the F. Those two atoms are 2.49 Å apart. Its largest moments, in μB, are 0.27 on Y, 0.20 on Y and 0.10 on Y.", "energy_eV": {"HSE06": -468.744}, "of_which_Kumagai_Oba_correction_eV": 0.351, "nearest_atoms": ["F -0.86 1.13 -1.60", "F -0.80 0.67 0.84", "Y 0.65 -3.04 -0.82", "Y 3.27 -2.73 2.12", "Y -2.41 -0.31 -0.64", "Y -2.11 2.04 2.19", "Y 0.62 2.36 -0.27", "Y 0.76 -0.22 2.36", "Y 2.94 -0.30 -0.54", "Y -1.99 2.64 -3.11", "Y 0.51 -0.23 -3.05", "O -0.37 3.66 -1.79", "O -3.37 1.08 -2.20", "O -0.82 -1.49 -1.67", "O 1.78 1.22 -1.80", "O -0.90 1.08 -4.31", "O -0.55 1.23 3.53", "O -3.60 1.19 0.72", "O 2.05 1.07 1.01", "O 2.07 -1.68 -2.10", "O -0.89 3.55 1.06", "O 2.02 -1.47 3.63", "O 4.54 -1.36 0.64"], "next_state_found": {"method": "HSE06", "higher_by_eV": {"HSE06": 0.17}, "net_spin_μB": 0, "structure": "One F lies on a 4-fold site of O, with 4 Y at 2.34 to 2.54 Å, 1 F at 2.51 Å and 3 O at 2.88 to 2.94 Å. One F lies between the sites, with 4 Y at 2.32 to 2.45 Å, 1 F at 2.51 Å and 5 O at 2.58 to 2.73 Å. A 4-fold site of O is empty, 2.71 Å from the F and 5.10 Å from the F. Those two atoms are 2.51 Å apart."}}, {"method": "HSE06", "charge": -3, "stable_for_fermi_levels_eV": null, "net_spin_μB": 1, "structure": "One F lies 0.48 Å from a 4-fold site of O, with 3 Y at 2.27 to 2.35 Å, 1 F at 2.59 Å and 2 O at 2.74 to 2.81 Å. One F lies between the sites, with 4 Y at 2.35 to 2.49 Å, 4 O at 2.58 to 2.76 Å and 1 F at 2.59 Å. A 4-fold site of O is empty, 3.84 Å from the F and 2.46 Å from the F. Those two atoms are 2.59 Å apart. Its largest moments, in μB, are 0.19 on Y.", "energy_eV": {"HSE06": -462.644}, "of_which_Kumagai_Oba_correction_eV": 0.813}, {"method": "HSE06", "charge": -4, "stable_for_fermi_levels_eV": null, "net_spin_μB": 0, "structure": "One F lies on a 4-fold site of O, with 4 Y at 2.33 to 2.44 Å and 4 O at 2.69 to 3.01 Å. One F lies on a 4-fold site of O, with 4 Y at 2.32 to 2.46 Å and 4 O at 2.74 to 2.97 Å. Those two atoms are 3.14 Å apart.", "energy_eV": {"HSE06": -456.195}, "of_which_Kumagai_Oba_correction_eV": 1.428}], "search": {"charges_tried": [-4, -3, -2, -1, 0, 1, 2], "r2SCAN_relaxations_in_the_small_cell": 501, "r2SCAN_relaxations_in_the_main_cell": 56, "HSE06_relaxations": 20}, "host_crystal": {"lattice": "relaxed in r²SCAN", "primitive_cell_Å": ["5.3046 5.3046 5.3046", "5.3046 -5.3046 -5.3046", "-5.3046 5.3046 -5.3046"], "atoms_Å": ["Y 0.0000 0.0000 0.0000", "Y 0.0000 5.3046 0.0000", "Y 0.0000 0.0000 -5.3046", "Y 5.3046 0.0000 0.0000", "Y -2.3069 5.3046 -2.6523", "Y 7.6115 0.0000 -2.6523", "Y 2.3069 0.0000 -2.6523", "Y 2.9977 5.3046 -2.6523", "Y 2.6523 2.9977 0.0000", "Y 2.6523 2.3069 -5.3046", "Y 7.9569 2.3069 0.0000", "Y -2.6523 2.9977 -5.3046", "Y 0.0000 2.6523 -7.6115", "Y 5.3046 2.6523 2.3069", "Y 5.3046 2.6523 -2.9977", "Y 0.0000 2.6523 -2.3069", "O 1.0434 1.4936 -3.9266", "O 4.2612 3.8110 -1.3780", "O -1.0434 3.8110 -3.9266", "O 6.3480 1.4936 -1.3780", "O 1.0434 9.1156 -1.3780", "O 4.2612 -3.8110 -3.9266", "O -1.0434 6.7981 -1.3780", "O 6.3480 -1.4936 -3.9266", "O 1.3780 6.3480 -3.8110", "O 3.9266 -1.0434 -1.4936", "O 1.3780 4.2612 -1.4936", "O 3.9266 1.0434 -3.8110", "O 3.9266 6.3480 3.8110", "O 1.3780 -1.0434 -9.1156", "O 3.9266 4.2612 1.4936", "O 1.3780 1.0434 -6.7981", "O 1.4936 6.6826 1.0434", "O 3.8110 -1.3780 -6.3480", "O 3.8110 6.6826 -1.0434", "O 1.4936 -1.3780 -4.2612", "O 3.8110 3.9266 -4.2612", "O 1.4936 1.3780 -1.0434", "O 1.4936 3.9266 -6.3480", "O 3.8110 1.3780 1.0434"], "static_permittivity_in_r2SCAN_xx_yy_zz": [12.8, 12.8, 12.8], "supercells": {"small": {"atoms": 80, "nearest_image_Å": 10.6}, "main": {"atoms": 160, "nearest_image_Å": 15, "matrix": [[-1, 1, 0], [0, -1, 1], [1, 2, 1]], "k_point": [-0.02, -0.23, -0.25]}, "large": {"atoms": 320, "nearest_image_Å": 18.4}}}, "notes_on_the_results": {"notes_with_values_in_HSE06_unless_they_name_another_method": ["In HSE06 the host traps a hole by itself, 0.13 eV from the band's edge, so a further one that a defect holds no more than 0.05 eV deeper isn't counted."]}, "run_times": ["search of many r²SCAN relaxations, four at a time, in the small cell, 9 runs (80 atoms): 931 to 3,275 s each on 16 vCPUs (AMD EPYC).", "r²SCAN relaxation, in the main cell, 65 runs: 56 to 515 s each on 8 vCPUs (AMD EPYC, Intel Xeon).", "HSE06 band edges, in the primitive cell (40 atoms): 18 s on 32 vCPUs (AMD EPYC).", "r²SCAN band edges, in the primitive cell, 2 runs (40 atoms): 7 to 10 s each on 32 vCPUs (AMD EPYC).", "HSE06 relaxation, in the main cell, 21 runs: 6 to 31 s each on one H100.", "r²SCAN relaxation, in the large cell, 5 runs: 5 to 13 s each on one H100.", "PBE0 relaxation, in the main cell, 5 runs: 6 to 11 s each on one H100.", "PBE0 band edges, in the primitive cell (40 atoms): 13 s on 32 vCPUs (AMD EPYC)."]}